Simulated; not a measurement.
{"formula": "V3Ni4Si4", "space_group": "Immm", "property": "magnetic ground state among collinear orders", "method": {"name": "r²SCAN", "program": "dft", "known_error": "On metals of V to Ni other than oxides and halides in our tests, it told rightly whether a magnet has a net moment or is an antiferromagnet in 82 of 96, made strong magnets' net moments 14% too large on average, and gave moments to 13 of 22 that have no magnetic order. Its competing phases and elements may have used any of our builds. Put on one zero, their energies agreed within 0.13 meV per atom in nine of ten, but about one magnetic run in fifty ended in another state."}, "notes": ["The moments are spins alone, and a site's is that within a sphere whose radius is about 0.4 of its atom's shortest bond.", "A label such as V1 counts that element's sites, in the structure's order.", "Plain r²SCAN's moments in the antiferromagnetic metals that we tested were about right where the measured ones are large, but 1 to 2 μB too high where those are about 2 μB or less. Plain r²SCAN also gives moments, small or large, to many metals that have no magnetic order."], "caution": "Some of these results are doubtful; see the notes after them.", "structure": {"cell": {"a": 3.616, "b": 6.351, "c": 11.891}, "sites": [["V", "2a", 0, 0, 0], ["V", "4j", 0.5, 0, 0.3789], ["Ni", "8l", 0, 0.3049, 0.3249], ["Si", "4h", 0, 0.188, 0.5], ["Si", "4i", 0, 0, 0.2228]], "relaxed_in": "r²SCAN", "starting_structure": "a calculated one from the Alexandria database"}, "values": {"magnetic_order": "antiferromagnetic", "kind_of_order_is_decided_in_this_method": true, "net_moment_μB_per_formula_unit": 0.0, "site_moments_μB": {"V1": [1.97, -1.97], "V2": [1.47, -1.47], "Ni": [0.08, -0.08]}, "list_of_orders": [{"order": "the ground state's order (spins opposed in none of the V2–V2 pairs at 2.82 Å, all of the V1–V2 pairs at 3.45 Å, all of the V1–V1 pairs at 3.59 Å and half of the V2–V2 pairs at 4.80 Å)", "energy_meV_per_magnetic_atom": -37}, {"order": "parallel spins (1.1 to 1.5 μB on V)", "energy_meV_per_magnetic_atom": 0}, {"order": "spins opposed in none of the V2–V2 pairs at 2.82 Å, half of the V1–V2 pairs at 3.45 Å, all of the V1–V1 pairs at 3.59 Å and half of the V2–V2 pairs at 4.80 Å", "energy_meV_per_magnetic_atom": 7.7}, {"order": "spins opposed in all of the V2–V2 pairs at 2.82 Å, half of the V1–V2 pairs at 3.45 Å, all of the V1–V1 pairs at 3.59 Å and half of the V2–V2 pairs at 4.80 Å", "energy_meV_per_magnetic_atom": 9.6}]}, "ground_state": {"method": "r²SCAN", "program": "dft", "energy_above_hull_meV_per_atom": 54}, "notes_on_the_results": {"notes": ["By their coarse meshes of k-points, the list's energies can be several meV off.", "Spins are parallel out to 2.88 Å, and opposed in all of the V1–V2 pairs at 3.49 Å and in all of the V1–V1 pairs at 3.62 Å.", "This is the lowest state found from 12 collinear starts. The list's distances and energies, per V, are from rougher runs with fewer k-points, on the structure relaxed from parallel spins. With the two compared states relaxed and with the full k-points, this state lies 57 meV per V below parallel spins. The list leaves out further states, from +21 up.", "In its magnetic order, a distortion strains the crystal by up to 0.7% and shifts atoms by up to 0.01 Å, which is averaged out in the structure that is given."]}}